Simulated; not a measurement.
{"formula": "BaInAlF6", "space_group": "P3m1", "property": "lattice thermal conductivity", "of": {"temperature_K": 300}, "method": {"name": "the phonons' Boltzmann equation with three-phonon, four-phonon and isotope scattering, and wave-like tunnelling between branches, on forces from r²SCAN", "program": "The DFT code, phono3py 4.13 and FourPhonon 1.3, with our own scripts for the force constants", "known_error": "In our test of r²SCAN near 300 K on 7 crystals with such strongly damped phonons, it was typically a factor of 1.4 from the measured value, and mostly too low."}, "notes": ["The crystal is taken as perfectly ordered, and any mixing of its elements on one kind of site, as in a solid solution, would usually lower the conductivity, and greatly if their masses differ widely.", "The conductivity is a mean over directions, for the perfect lattice as it is at 0 K, whether or not that survives to this temperature.", "The force constants were fitted to the forces in 158 randomly displaced supercells, with Born charges found by perturbation theory with r²SCAN.", "The strongest bonds set the cubic forces' share, which says little of a loosely held atom.", "The carriers' medians are weighted by the heat that each mode carries, and that of the free path needn't be the product of the other two. These medians follow whichever modes still carry the heat, so more scattering can raise them.", "Branches are counted from the lowest at each wavevector.", "The phonons' mesh has 891 wavevectors, and a listed mode's share of the heat is that of all its equivalent wavevectors together. The modes nearest Γ also stand for the longer waves that the mesh misses, so their shares, and those of the lowest frequencies, depend on the mesh. The four-phonon rates are sampled at random, so the lifetime and share of a mode that is scattered mostly that way can be far off.", "Tunnelling between branches is in the conductivity, and is left out of the shares of the heat and of the medians.", "An element's sites are numbered in the order in which the structure lists them.", "Wavevectors q are in the reciprocal axes of the conventional cell.", "The remaining notes are on the crystal's structure and ground state.", "The gap of a halide in r²SCAN is typically 25 to 35% too narrow, by our tests."], "caution": "Some of these results are doubtful; see the notes after them.", "values": {"conductivity_W_per_m_K": 0.87, "conductivity_by_axis_W_per_m_K": {"a": 0.87, "b": 0.87, "c": 0.87}, "isotopically_pure_conductivity_W_per_m_K": 0.87, "conductivity_in_100_nm_grains_W_per_m_K": 0.84, "frequency_below_which_heat_is_carried_in_100_nm_grains_cm-1": {"50%": 73, "90%": 400}, "percent_of_heat_by_the_lowest_three_branches_in_100_nm_grains": 49, "lattice_thermal_diffusivity_mm2_per_s": 0.36, "isochoric_heat_capacity_MJ_per_m3_K": 2.44, "heat_carriers": {"median_free_path_nm": 1.4, "median_speed_km_per_s": 1.6, "median_lifetime_ps": 1.1, "percent_of_heat_capacity_that_carries_half_the_heat": 4.8}, "frequency_below_which_heat_is_carried_cm-1": {"50%": 66, "90%": 397}, "percent_of_heat_by_frequency_cm-1": {"0 to 100": 61, "100 to 200": 12, "200 to 300": 3, "300 to 400": 14, "400 to 500": 3, "500 to 600": 4, "over 600": 3}, "percent_of_heat_by_branch": {"1": 14, "2": 17, "3": 21, "4": 3, "5": 3, "6": 2, "7 to 27": 41}, "modes_that_carry_the_most_heat": [{"branch": 3, "at": "q = (1/9, 0, 0)", "equivalent_wavevectors": 6, "frequency_cm-1": 32, "speed_km_per_s": 4.0, "lifetime_ps": 4.9, "percent_of_heat": 5.5}, {"branch": 3, "at": "q = (1/9, 0, 1/11)", "equivalent_wavevectors": 6, "frequency_cm-1": 38, "speed_km_per_s": 3.7, "lifetime_ps": 3.4, "percent_of_heat": 2.6}, {"branch": 3, "at": "q = (0, 0, 1/11)", "equivalent_wavevectors": 2, "frequency_cm-1": 23, "speed_km_per_s": 3.6, "lifetime_ps": 9.1, "percent_of_heat": 2.3}, {"branch": 1, "at": "q = (1/9, 0, 0)", "equivalent_wavevectors": 6, "frequency_cm-1": 15, "speed_km_per_s": 1.9, "lifetime_ps": 8.7, "percent_of_heat": 2.2}, {"branch": 2, "at": "q = (1/9, 0, 0)", "equivalent_wavevectors": 6, "frequency_cm-1": 15, "speed_km_per_s": 2.0, "lifetime_ps": 7.7, "percent_of_heat": 2.1}, {"branch": 3, "at": "q = (0, 1/9, 1/11)", "equivalent_wavevectors": 6, "frequency_cm-1": 38, "speed_km_per_s": 3.6, "lifetime_ps": 2.6, "percent_of_heat": 1.9}, {"branch": 2, "at": "q = (0, 1/9, 1/11)", "equivalent_wavevectors": 6, "frequency_cm-1": 19, "speed_km_per_s": 1.8, "lifetime_ps": 7.9, "percent_of_heat": 1.4}, {"branch": 1, "at": "q = (0, 1/9, 1/11)", "equivalent_wavevectors": 6, "frequency_cm-1": 19, "speed_km_per_s": 1.8, "lifetime_ps": 7.2, "percent_of_heat": 1.4}], "heat_capacity_weighted_anharmonic_linewidth_percent_of_frequency": 7.0, "that_linewidth_without_four_phonon_scattering_percent": 4.4, "cubic_forces_at_classical_thermal_displacements_percent_of_harmonic": 18, "four_phonon_percent_of_heat_carrying_phonons_scattering": 26, "tunnelling_percent_of_conductivity": 32}, "structure": {"cell": {"a": 5.639, "c": 4.739}, "sites": [["Ba", "1a", 0, 0, 0], ["In", "1b", "1/3", "2/3", 0.4555], ["Al", "1c", "2/3", "1/3", 0.6624], ["F", "3d", 0.514, 0.486, 0.8815], ["F", "3d", 0.8236, 0.1764, 0.4579]], "relaxed_in": "r²SCAN", "starting_structure": "a calculated one from the Alexandria database"}, "ground_state": {"method": "r²SCAN", "program": "dft", "energy_above_hull_meV_per_atom": 50, "magnetic_order": "none"}, "notes_on_the_results": {"notes": ["The conductivity would be 27% higher without four-phonon scattering, and unchanged in the relaxation-time approximation.", "Our own correction for the longest sound waves, which phono3py's mesh samples poorly, gives 6% of the conductivity.", "The grains' walls are taken to scatter every phonon. The conductivity in grains includes 0.28 W/(m K) of tunnelling, which was calculated again with the walls' scattering added to the modes' widths.", "Tunnelling isn't calculated again for the mean values without four-phonon scattering and with one isotope of each element, but is held at 0.28 W/(m K).", "By the fitted force constants, the lowest optical mode at Γ is 71 cm⁻¹, moving the atoms mostly along c, with 60% of its kinetic energy on In and 30% on F (15% on F1 and 15% on F2); and the lowest mode of the waves that double the cell, at L, is 43 cm⁻¹, with 55% of its kinetic energy on In and 41% on Ba. A mode can be low because its atoms are heavy, so these shares needn't show which atom is held most loosely.", "At 300 K its phonons are strongly damped. Heat then also shifts their frequencies, which is left out, and can change the value by a third or more.", "A separate calculation of its harmonic spectrum, by frozen waves, found no imaginary mode at its own wavevectors."]}, "run_times": {"this_property": ["Drawing of randomly displaced supercells: 1 s on 4 vCPUs (AMD EPYC).", "r²SCAN single point, 142 runs: from 9 s (27 atoms, 12 k-points) to 25 s (45 atoms, 9 k-points) on 4 vCPUs (AMD EPYC), summing to 37 min.", "r²SCAN single point, 20 runs (45 atoms, 12 k-points): 8 to 16 s each on 16 vCPUs (AMD EPYC), summing to 3.5 min.", "r²SCAN DFPT permittivity and Born charges with their ground state (9 atoms, 80 k-points, further k-points of its own for the field's response): 19 s on 4 vCPUs (AMD EPYC).", "phono3py and FourPhonon, phonon Boltzmann transport with three-phonon scattering and randomly sampled four-phonon processes, after a fit of force constants to given forces (9 atoms, 891 three-phonon q-points): 3.1 min on 16 vCPUs (AMD EPYC).", "Together these used 4.3 vCPU-hours."]}}